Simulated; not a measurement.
{"formula": "MgCu4Zn8", "space_group": "I4/mmm", "property": "electric field gradients and quadrupole couplings", "method": {"name": "r²SCAN", "program": "dft", "known_error": "In our tests on 74 crystals, 83 quadrupole couplings of various elements lay typically 10% from the measured ones, and within 25% four times in five, though small ones can be far off."}, "notes": ["The gradients are for atoms at rest. Vzz is the tensor's principal value of largest size. A coupling is the size of eQVzz/h, for the isotope's tabulated quadrupole moment Q (Stone, IAEA, INDC(NDS)-0833, 2021). A site's number counts its element's sites in the structure's order."], "caution": "Some of these results are doubtful; see the notes after them.", "structure": {"cell": {"a": 8.545, "c": 4.924}, "sites": [["Mg", "2a", 0, 0, 0], ["Cu", "8f", 0.25, 0.25, 0.25], ["Zn", "8i", 0.3451, 0, 0], ["Zn", "8j", 0.283, 0.5, 0]], "relaxed_in": "r²SCAN", "starting_structure": "a calculated one from the Alexandria database"}, "values": {"sites": {"Mg": {"Vzz_1e21_V_per_m2": 0.01}, "Cu": {"Vzz_1e21_V_per_m2": -3.29, "asymmetry": 0.36, "Vzz_axis": "at 17° to its shortest bond (to Cu)", "isotope": "63Cu", "quadrupole_coupling_size_MHz": 17.5, "highest_NQR_line_MHz": 8.92}, "Zn1": {"Vzz_1e21_V_per_m2": -3.68, "asymmetry": 0.26, "isotope": "67Zn", "quadrupole_coupling_size_MHz": 10.8, "highest_NQR_line_MHz": 3.21}, "Zn2": {"Vzz_1e21_V_per_m2": -5.78, "asymmetry": 0.48, "isotope": "67Zn", "quadrupole_coupling_size_MHz": 17.0, "highest_NQR_line_MHz": 4.91}}}, "ground_state": {"method": "r²SCAN", "program": "dft", "energy_above_hull_meV_per_atom": 22, "magnetic_order": "none"}, "notes_on_the_results": {"notes": ["By Löwdin's projections, Cu's d orbitals hold 9.81 electrons, and dxy + dx²−y² − (dxz + dyz)/2 − dz² is +0.01, with z along the axis of Vzz. These counts move charge from anions to cations, so they compare only between sites with like neighbours, and to about 0.03 electron. A positive imbalance makes Vzz more positive, but uneven p orbitals, which aren't counted, often outweigh it.", "At Mg, Zn1 and Zn2, a coarser mesh of k-points may change the gradient by up to a quarter, or by 0.04 × 10²¹ V/m² where it is small.", "At Mg the asymmetry comes out as 0.00, and 25Mg's coupling and highest NQR line as 0.025 and 0.008 MHz. Only Vzz is given as a value, and it shows only that the gradient is near zero, since in a metal so small a one may be mostly the k-mesh's noise."]}, "run_times": {"this_property": ["r²SCAN single point with electric field gradients (13 atoms, 1,215 k-points): 9 s on 16 vCPUs (AMD EPYC).", "r²SCAN single point with electric field gradients (13 atoms, 500 k-points): 27 s on 4 vCPUs (AMD EPYC).", "r²SCAN single point (13 atoms, 500 k-points): 42 s on 4 vCPUs (AMD EPYC).", "Together these used 7.0 vCPU-minutes."]}}